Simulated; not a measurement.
{"formula": "NaSr3Sb2H", "space_group": "Immm", "property": "effective masses", "method": {"name": "r²SCAN+rVV10 without spin–orbit coupling or phonons, as the bare bands' conductivity masses, averaged over each edge's carriers at 300 K", "program": "The DFT code and BoltzTraP2 26.3.1", "known_error": "In our tests against HSE06 with spin–orbit coupling, r²SCAN's mean masses were 8% off for the electrons of 12 semiconductors and 13% off for the holes of nine, which were mostly too light."}, "notes": ["A carrier's mass is the harmonic mean over directions.", "The distance to the next band is the least at one k-point, among the states within 0.1 eV of the edge.", "Spin–orbit coupling on its heavy atoms can change the masses markedly.", "Values are capped at 50 mₑ. A heavier mass is only rough, and the interpolation's noise can make it far too light.", "Coordinates of k are in the reciprocal axes of the conventional cell.", "The remaining notes are on the crystal's structure and ground state.", "The gap in r²SCAN+rVV10 is typically 20 to 30% too narrow, by our tests."], "caution": "Some of these results are doubtful; see the notes after them.", "values": {"electron_mass_mₑ": 0.75, "electron_masses_by_direction_mₑ": {"along c": 0.57, "along b": 0.6, "along a": 1.7}, "electron_density_of_states_mass_mₑ": 1.5, "effective_density_of_conduction_states_at_300_K_per_cm3": 4.5e+19, "conduction_bottom_at": "zone-boundary point k = (0.5, 0.5, 0)", "distance_to_the_next_conduction_band_eV": 0.3, "hole_mass_mₑ": 0.39, "hole_masses_by_direction_mₑ": {"along a": 0.14, "along b": 1.5, "along c": "over 50"}, "hole_density_of_states_mass_mₑ": 1.5, "effective_density_of_valence_states_at_300_K_per_cm3": 4.8e+19, "valence_top_at": "zone-boundary point k = (0, 0, 1)", "distance_to_the_next_valence_band_eV": 0.22}, "structure": {"cell": {"a": 4.739, "b": 4.923, "c": 17.55}, "sites": [["Na", "2a", 0, 0, 0], ["Sr", "2c", 0.5, 0.5, 0], ["Sr", "4j", 0.5, 0, 0.1741], ["Sb", "4j", 0.5, 0, 0.3649], ["H", "2b", 0, 0.5, 0.5]], "relaxed_in": "r²SCAN+rVV10", "starting_structure": "a calculated one from the Alexandria database"}, "ground_state": {"method": "r²SCAN+rVV10", "program": "dft", "energy_above_hull_meV_per_atom": 0, "magnetic_order": "none"}, "notes_on_the_results": {"notes": ["Holes, whose edge lies at the zone-boundary point k = (0, 0, 1): 0.14 mₑ along a, 1.50 along b and 330 along c, with a harmonic mean of 0.39. Their density-of-states mass, with all bands and valleys, is 1.55 mₑ. At the edge's own wavevector, the next band lies 0.31 eV lower. Among the states within 0.1 eV of the edge, that vertical distance falls to about 0.22 eV.", "HSE06 puts the valence top at Γ, so the holes' masses may differ from these."]}, "run_times": {"this_property": ["r²SCAN+rVV10 single point with band energies (7 atoms, 48 k-points, bands at 50 k-points): 14 s on 4 vCPUs (Intel Xeon).", "r²SCAN+rVV10 single point with band energies, 5 runs (7 atoms, 48 k-points): from 5 s (bands at 249 k-points) to 13 s (bands at 320 k-points) on 16 vCPUs (Intel Xeon), summing to 37 s.", "BoltzTraP2, band interpolation and Boltzmann transport (7 atoms, 7 bands, 736 irreducible k-points): 20 s on 4 vCPUs (Intel Xeon).", "Together these used 12 vCPU-minutes."]}}